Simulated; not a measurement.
{"formula": "C6H26As2Mn3N8S6", "space_group": "P-1", "property": "band gap", "method": {"name": "HSE06, without phonons or spin–orbit coupling", "program": "dft", "known_error": "In our tests on eight chalcogenides of divalent manganese, HSE06 missed the measured gap by 0.3 eV on average, and was about 1 eV too narrow in the one oxide."}, "notes": ["The least direct gap is taken within one spin.", "Excitations within a partly filled d shell can absorb light far below this gap.", "Coordinates of k are in the reciprocal axes of the conventional cell.", "The remaining notes are on the crystal's structure and ground state.", "r²SCAN+rVV10 can choose the wrong magnetic order, or give one to a crystal that really has none."], "caution": "The crystal's structure or ground state is in some doubt; see the notes after the results.", "structure": {"cell": {"a": 7.681, "b": 7.938, "c": 9.897, "alpha": 74.47, "beta": 70.98, "gamma": 74.62}, "sites": [["Mn", "1a", 0, 0, 0], ["Mn", "1c", 0, 0.5, 0], ["Mn", "1f", 0.5, 0, 0.5], ["C", "2i", 0.0941, 0.97, 0.5179], ["C", "2i", 0.1613, 0.2741, 0.4409], ["C", "2i", 0.3242, 0.3715, 0.3749], ["As", "2i", 0.3777, 0.2, 0.8599], ["N", "2i", 0.1436, 0.7492, 0.1206], ["N", "2i", 0.2236, 0.6155, 0.0326], ["N", "2i", 0.2304, 0.0846, 0.4318], ["N", "2i", 0.4686, 0.2941, 0.4538], ["H", "2i", 0.0418, 0.6997, 0.2073], ["H", "2i", 0.0739, 0.9645, 0.6337], ["H", "2i", 0.0519, 0.3384, 0.3846], ["H", "2i", 0.1028, 0.2817, 0.5564], ["H", "2i", 0.1588, 0.8353, 0.4978], ["H", "2i", 0.2429, 0.7774, 0.1547], ["H", "2i", 0.2631, 0.0777, 0.3242], ["H", "2i", 0.2936, 0.678, 0.9326], ["H", "2i", 0.2723, 0.5142, 0.3756], ["H", "2i", 0.3172, 0.5155, 0.0752], ["H", "2i", 0.3891, 0.3551, 0.2617], ["H", "2i", 0.4144, 0.6533, 0.6057], ["H", "2i", 0.4195, 0.3398, 0.5496], ["S", "2i", 0.1723, 0.1783, 0.0844], ["S", "2i", 0.2171, 0.4554, 0.7532], ["S", "2i", 0.3072, 0.9897, 0.7831]], "relaxed_in": "r²SCAN+rVV10", "starting_structure": "a measured one from the Crystallography Open Database"}, "values": {"band_gap_eV": 2.95, "gap_type": "between opposite spins", "valence_top_at": "zone-boundary point k = (0, 0.5, 0.5)", "conduction_bottom_at": "zone-boundary point k = (0, 0, 0.5)", "least_direct_gap_eV": 3.12, "least_direct_gap_at": "zone-boundary point k = (0, 0, 0.5)"}, "ground_state": {"method": "r²SCAN+rVV10", "program": "dft", "energy_above_hull_meV_per_atom": 116, "band_gap_eV": 1.7, "magnetic_order": "ferrimagnetic", "kind_of_order_is_decided_in_this_method": false}, "notes_on_the_results": {"notes": ["The valence top is in the majority spin, and the conduction bottom in the other.", "The remaining notes are on the crystal's structure and ground state.", "The magnetic order is undecided, since the lowest states are too close to rank with confidence.", "The gap depends on the order: in r²SCAN+rVV10 and on the same k-points, another state, with opposed spins and no net moment, has a gap that is 0.11 eV wider."]}, "run_times": {"this_property": ["HSE06 single point with band energies (51 atoms, 18 k-points, bands at 7 k-points, spin-polarised): 75 s on 32 vCPUs (AMD EPYC)."]}}